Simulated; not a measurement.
{"material": "amorphous Sc₀.₇Sn₀.₃O₁.₆₅ on Si", "family": "amorphous insulators on silicon, germanium and other cubic channels", "design": {"channel": "Si", "host": "Sc", "guest": "Sn", "share": 0.3, "nitrogen": 0}, "what": "one periodic stack of amorphous Sc₀.₇Sn₀.₃O₁.₆₅ and Si(001), with two interfaces", "formula": "Sc30Sn13O87Si88", "method": "A stack is periodic, with two abrupt interfaces on Si(001), and has no native oxide, interlayer, hydrogen or fixed charge. The insulator has just enough extra anions to take the electrons of the faces' cut bonds. The insulator was melted and quenched between the faces by the learned potential PET-MAD, with every mass set to 25 u, under restraints that keep the channel whole, its back bonds free of anions, the anions apart and the film unpolarised. Then r²SCAN relaxed it for up to about eight steps at one k-point, with the channel's inner planes held, and lined up the two sides by the potentials at their atoms. The insulator's edges are medians over 6 cells of the glass alone, which PET-MAD quenched and r²SCAN relaxed. They are from PBE0 with 1/ε∞ of exact exchange, in one snapshot of PET-MAD's zero-point and 300 K vibrations. The channel's edges are HSE06's at r²SCAN's lattice, with the valence edge raised as spin–orbit coupling raises r²SCAN's. The code is our DFT code, but for the channel's lattice and spin–orbit shift and the glass's ε∞, which are VASP's.", "check_against_measurements": {"summary": "This method failed its check, against internal photoemission from one group on 12 channels and photoemission from seven groups on silicon. Between channels, a change in the insulator's conduction edge over the channel's valence edge was 0.68 eV off (root mean square), where 0.5 was allowed and predicting no change gives 0.70. A change of insulator was 0.69 eV off for electrons, against 0.64, and 0.87 for holes, against 0.92. Without silica, both were about twice as far off as predicting no change. Against internal photoemission, the conduction edges of insulators other than silica lay 0.5 eV too low on silicon, on average, and 0.5 eV too high on germanium. Barriers for holes were 0.7 eV too high on average, and Al₂O₃'s and HfO₂'s on silicon 0.9 to 2.3 eV too high. Nine of the alloy channels weren't compared, SiGe among them. The channel's gap, which the barrier for electrons subtracts, is unchecked, as are the density, the permittivity and the bonds.", "properties": {}}, "caveats": ["The potential feels no long-range field, and it sets where the ions near the interface end up, and so the interface's dipole. Melting eight pairs again in r²SCAN moved their mean barriers by up to 0.7 eV, and the standard errors leave that out.", "A stack has a gap if r²SCAN gives it over 0.3 eV at its one k-point. The others are averaged in, and the mean is unsound if they are the majority.", "By our own rule, a cell is partly crystallised if its cations' strongest Bragg peak is over half a perfect crystal's. Glassy ones have 0.15 to 0.4 of it, and some lie between.", "The hybrid's gaps of these glasses can miss those of real films by about 2 eV either way. Silica's is 9.9 eV against a measured 8.9 (Afanas'ev and Stesmans, 2000)."], "against_photoemission": "This very pair wasn't compared. In the check's Sc₂O₃ on Si, the insulator's conduction edge over the channel's valence edge is 0.33 eV below one group's measured value, and the barrier for holes is 0.51 eV above what follows from that group's gap of the insulator. This design may miss by another amount.", "this_stack": {"electron_barrier_ev": null, "hole_barrier_ev": null, "r2scan_gap_at_one_k_point_ev": 0.098}, "mean_of_all_stacks": {"electron_barrier_ev": null, "hole_barrier_ev": null, "percent_with_a_gap": 30.0}, "partly_crystallised": false, "strongest_bragg_peak_of_the_cations": 0.304, "mean_atom_of_the_channel_faces": {"bonds_to_insulator_anions": 2.062, "bonds_to_insulator_cations": 0.0, "bonds_along_the_face": 0.0, "share_with_under_four_bonds": 0.0}, "largest_force_left_ev_angstrom": 0.483, "quench_ps": 13.8, "structure_from_learned_potential": {"lattice_angstrom": [[10.88, 0.0, 0.0], [0.0, 10.88, 0.0], [0.0, 0.0, 31.134]], "sites_fractional": [["Si", 0.0123, 0.0237, 0.4396], ["Si", 0.2519, 0.1965, 0.4521], ["Si", 0.0045, 0.5408, 0.4361], ["Si", 0.2266, 0.7309, 0.4462], ["Si", 0.5232, 0.014, 0.4433], ["Si", 0.7203, 0.236, 0.442], ["Si", 0.5259, 0.5069, 0.4429], ["Si", 0.7238, 0.7205, 0.4378], ["Si", 0.1243, 0.3948, 0.3982], ["Si", 0.3769, 0.1155, 0.3971], ["Si", 0.1257, 0.8762, 0.3973], ["Si", 0.3722, 0.6195, 0.4011], ["Si", 0.6234, 0.3742, 0.3934], ["Si", 0.8723, 0.1346, 0.3973], ["Si", 0.6229, 0.8725, 0.3968], ["Si", 0.8634, 0.6283, 0.3898], ["Si", 0.0018, 0.2562, 0.3528], ["Si", 0.2499, 0.9978, 0.3512], ["Si", 0.0, 0.7536, 0.3505], ["Si", 0.255, 0.5029, 0.3511], ["Si", 0.4951, 0.2481, 0.3513], ["Si", 0.7512, 0.9997, 0.3523], ["Si", 0.4944, 0.7487, 0.353], ["Si", 0.7476, 0.4947, 0.3483], ["Si", 0.125, 0.125, 0.3058], ["Si", 0.375, 0.375, 0.3058], ["Si", 0.125, 0.625, 0.3058], ["Si", 0.375, 0.875, 0.3058], ["Si", 0.625, 0.125, 0.3058], ["Si", 0.875, 0.375, 0.3058], ["Si", 0.625, 0.625, 0.3058], ["Si", 0.875, 0.875, 0.3058], ["Si", 0.0, 0.0, 0.2621], ["Si", 0.25, 0.25, 0.2621], ["Si", 0.0, 0.5, 0.2621], ["Si", 0.25, 0.75, 0.2621], ["Si", 0.5, 0.0, 0.2621], ["Si", 0.75, 0.25, 0.2621], ["Si", 0.5, 0.5, 0.2621], ["Si", 0.75, 0.75, 0.2621], ["Si", 0.125, 0.375, 0.2184], ["Si", 0.375, 0.125, 0.2184], ["Si", 0.125, 0.875, 0.2184], ["Si", 0.375, 0.625, 0.2184], ["Si", 0.625, 0.375, 0.2184], ["Si", 0.875, 0.125, 0.2184], ["Si", 0.625, 0.875, 0.2184], ["Si", 0.875, 0.625, 0.2184], ["Si", 0.0, 0.25, 0.1747], ["Si", 0.25, 0.0, 0.1747], ["Si", 0.0, 0.75, 0.1747], ["Si", 0.25, 0.5, 0.1747], ["Si", 0.5, 0.25, 0.1747], ["Si", 0.75, 0.0, 0.1747], ["Si", 0.5, 0.75, 0.1747], ["Si", 0.75, 0.5, 0.1747], ["Si", 0.125, 0.125, 0.131], ["Si", 0.375, 0.375, 0.131], ["Si", 0.125, 0.625, 0.131], ["Si", 0.375, 0.875, 0.131], ["Si", 0.625, 0.125, 0.131], ["Si", 0.875, 0.375, 0.131], ["Si", 0.625, 0.625, 0.131], ["Si", 0.875, 0.875, 0.131], ["Si", 0.9985, 0.9998, 0.0894], ["Si", 0.2474, 0.2555, 0.0853], ["Si", 0.0004, 0.4986, 0.0861], ["Si", 0.2562, 0.7478, 0.0886], ["Si", 0.4989, 0.0003, 0.0846], ["Si", 0.752, 0.2512, 0.0883], ["Si", 0.5014, 0.4974, 0.0875], ["Si", 0.7482, 0.7559, 0.0872], ["Si", 0.1208, 0.3764, 0.0383], ["Si", 0.3759, 0.1342, 0.0414], ["Si", 0.1319, 0.88, 0.0497], ["Si", 0.3781, 0.6225, 0.0442], ["Si", 0.636, 0.3815, 0.0446], ["Si", 0.8761, 0.124, 0.0463], ["Si", 0.6278, 0.8752, 0.0395], ["Si", 0.8809, 0.6366, 0.046], ["Si", 0.0086, 0.2213, 0.9968], ["Si", 0.2267, 0.0198, 0.0022], ["Si", 0.0266, 0.747, 0.0034], ["Si", 0.2306, 0.5305, 0.997], ["Si", 0.5302, 0.2416, 0.9999], ["Si", 0.7386, 0.0277, 0.9975], ["Si", 0.5238, 0.7198, 0.9978], ["Si", 0.748, 0.5266, 0.0009], ["Sc", 0.6759, 0.9599, 0.7146], ["O", 0.2957, 0.5348, 0.6532], ["Sc", 0.8281, 0.3977, 0.8145], ["O", 0.1707, 0.9327, 0.8786], ["Sc", 0.1646, 0.4093, 0.6573], ["O", 0.8928, 0.0222, 0.8691], ["O", 0.6353, 0.1832, 0.8816], ["O", 0.4765, 0.9689, 0.4891], ["O", 0.8477, 0.5989, 0.7223], ["O", 0.3777, 0.8497, 0.5781], ["O", 0.9612, 0.2969, 0.647], ["Sc", 0.1496, 0.5003, 0.7719], ["O", 0.5762, 0.1597, 0.7411], ["Sc", 0.2141, 0.092, 0.6382], ["O", 0.06, 0.0808, 0.6842], ["O", 0.0884, 0.661, 0.4571], ["O", 0.9894, 0.0735, 0.588], ["O", 0.4462, 0.4703, 0.8806], ["Sc", 0.4279, 0.0222, 0.5475], ["O", 0.6346, 0.6207, 0.9902], ["O", 0.1259, 0.6383, 0.9916], ["Sc", 0.0692, 0.4474, 0.5285], ["O", 0.6595, 0.4683, 0.7784], ["O", 0.8562, 0.0283, 0.7329], ["Sn", 0.6737, 0.6541, 0.7709], ["O", 0.3683, 0.0344, 0.6698], ["Sc", 0.6165, 0.3336, 0.7212], ["O", 0.2934, 0.4927, 0.9535], ["O", 0.986, 0.757, 0.8741], ["O", 0.5109, 0.3107, 0.8237], ["O", 0.6732, 0.9845, 0.8088], ["O", 0.4254, 0.0768, 0.8056], ["O", 0.5842, 0.3087, 0.6583], ["O", 0.3402, 0.1934, 0.8919], ["O", 0.2478, 0.6908, 0.8856], ["O", 0.1049, 0.8911, 0.5397], ["O", 0.9121, 0.7598, 0.5599], ["O", 0.1997, 0.3342, 0.4405], ["O", 0.6234, 0.1245, 0.4519], ["Sc", 0.9228, 0.264, 0.5843], ["O", 0.051, 0.5639, 0.6508], ["O", 0.944, 0.4473, 0.5723], ["O", 0.4342, 0.9315, 0.8766], ["O", 0.7736, 0.2173, 0.8038], ["Sn", 0.4883, 0.2939, 0.8914], ["O", 0.2475, 0.2612, 0.6355], ["O", 0.5045, 0.31, 0.9561], ["O", 0.6266, 0.1279, 0.9948], ["O", 0.3123, 0.1841, 0.4987], ["Sn", 0.3391, 0.7948, 0.7455], ["O", 0.3231, 0.8115, 0.8086], ["O", 0.0729, 0.8057, 0.714], ["Sc", 0.3067, 0.0549, 0.8559], ["O", 0.8059, 0.7668, 0.4767], ["O", 0.7327, 0.2773, 0.5831], ["O", 0.4866, 0.6521, 0.7535], ["O", 0.0259, 0.1261, 0.7822], ["Sc", 0.4039, 0.0696, 0.736], ["O", 0.8096, 0.3206, 0.7154], ["O", 0.4946, 0.9137, 0.7455], ["Sn", 0.4199, 0.5669, 0.6979], ["O", 0.4603, 0.7606, 0.9549], ["Sn", 0.0825, 0.2505, 0.8308], ["Sc", 0.9432, 0.6145, 0.6008], ["Sc", 0.5098, 0.8798, 0.8198], ["Sc", 0.9357, 0.4159, 0.9115], ["O", 0.8145, 0.4935, 0.8703], ["O", 0.2798, 0.4801, 0.8184], ["O", 0.6241, 0.6175, 0.4548], ["Sc", 0.9977, 0.9068, 0.9055], ["O", 0.1331, 0.6087, 0.5568], ["O", 0.8306, 0.6535, 0.8054], ["Sn", 0.2675, 0.5102, 0.8865], ["Sn", 0.3097, 0.2914, 0.5577], ["O", 0.9606, 0.4741, 0.4791], ["O", 0.9827, 0.8291, 0.9648], ["O", 0.8077, 0.5407, 0.6395], ["O", 0.5908, 0.5689, 0.6737], ["O", 0.1178, 0.1185, 0.9898], ["O", 0.8878, 0.7785, 0.6419], ["O", 0.126, 0.1108, 0.4592], ["Sc", 0.1685, 0.7003, 0.6705], ["Sc", 0.6212, 0.1662, 0.6183], ["O", 0.1456, 0.8122, 0.6189], ["O", 0.6215, 0.8509, 0.6661], ["Sn", 0.6011, 0.1555, 0.8097], ["Sc", 0.4592, 0.8896, 0.6389], ["Sc", 0.9186, 0.4616, 0.6897], ["O", 0.7413, 0.0905, 0.6611], ["O", 0.5384, 0.0141, 0.5979], ["Sc", 0.9453, 0.7281, 0.7596], ["O", 0.0067, 0.399, 0.7999], ["O", 0.4957, 0.2244, 0.5585], ["Sc", 0.4607, 0.4731, 0.8001], ["O", 0.1043, 0.4427, 0.8954], ["O", 0.3607, 0.7661, 0.6804], ["Sn", 0.0629, 0.9812, 0.7398], ["O", 0.7445, 0.7977, 0.7364], ["O", 0.83, 0.4792, 0.9628], ["O", 0.4425, 0.412, 0.7363], ["O", 0.28, 0.76, 0.493], ["Sc", 0.3339, 0.8322, 0.9158], ["O", 0.7447, 0.2958, 0.4893], ["O", 0.5953, 0.7193, 0.8253], ["O", 0.9563, 0.9813, 0.4855], ["Sc", 0.0985, 0.0801, 0.5334], ["Sc", 0.7493, 0.7054, 0.6732], ["Sn", 0.228, 0.765, 0.5577], ["Sc", 0.8117, 0.1492, 0.9024], ["Sc", 0.8638, 0.0392, 0.8034], ["O", 0.2563, 0.625, 0.7328], ["Sc", 0.9788, 0.8868, 0.601], ["O", 0.0819, 0.6539, 0.793], ["O", 0.5941, 0.4898, 0.5681], ["O", 0.0628, 0.2617, 0.5387], ["Sn", 0.7915, 0.6872, 0.8694], ["Sn", 0.8883, 0.1684, 0.6886], ["O", 0.094, 0.4171, 0.7155], ["Sc", 0.142, 0.7749, 0.8369], ["O", 0.4976, 0.4227, 0.4845], ["O", 0.2747, 0.9416, 0.9633], ["O", 0.9152, 0.2756, 0.8689], ["O", 0.2604, 0.0938, 0.5725], ["Sc", 0.9653, 0.7977, 0.5025], ["O", 0.8019, 0.0173, 0.9518], ["O", 0.9907, 0.8882, 0.7922], ["O", 0.9369, 0.2508, 0.9531], ["Sc", 0.6524, 0.4544, 0.6247], ["O", 0.2468, 0.9715, 0.7467], ["Sn", 0.6135, 0.3485, 0.5305]]}, "structure_after_r2scan": {"lattice_angstrom": [[10.88, 0.0, 0.0], [0.0, 10.88, 0.0], [0.0, 0.0, 31.134]], "sites_fractional": [["Si", 0.0051, 0.025, 0.4396], ["Si", 0.2457, 0.1996, 0.4491], ["Si", 0.0042, 0.5272, 0.4322], ["Si", 0.2305, 0.7161, 0.448], ["Si", 0.5186, 0.0119, 0.4421], ["Si", 0.7175, 0.2332, 0.4398], ["Si", 0.5298, 0.5056, 0.441], ["Si", 0.7315, 0.7175, 0.4371], ["Si", 0.122, 0.3888, 0.393], ["Si", 0.3746, 0.1131, 0.3964], ["Si", 0.1243, 0.8707, 0.4002], ["Si", 0.3763, 0.6195, 0.3989], ["Si", 0.6234, 0.3719, 0.3907], ["Si", 0.8689, 0.1311, 0.3946], ["Si", 0.6238, 0.8697, 0.3974], ["Si", 0.8659, 0.6269, 0.3884], ["Si", 0.0005, 0.252, 0.3513], ["Si", 0.2464, 0.9938, 0.3522], ["Si", 0.0017, 0.7539, 0.351], ["Si", 0.2543, 0.5037, 0.3502], ["Si", 0.4928, 0.2453, 0.3511], ["Si", 0.7474, 0.9972, 0.3519], ["Si", 0.497, 0.748, 0.3527], ["Si", 0.7475, 0.4954, 0.3479], ["Si", 0.125, 0.125, 0.3058], ["Si", 0.375, 0.375, 0.3058], ["Si", 0.125, 0.625, 0.3058], ["Si", 0.375, 0.875, 0.3058], ["Si", 0.625, 0.125, 0.3058], ["Si", 0.875, 0.375, 0.3058], ["Si", 0.625, 0.625, 0.3058], ["Si", 0.875, 0.875, 0.3058], ["Si", 0.0, 0.0, 0.2621], ["Si", 0.25, 0.25, 0.2621], ["Si", 0.0, 0.5, 0.2621], ["Si", 0.25, 0.75, 0.2621], ["Si", 0.5, 0.0, 0.2621], ["Si", 0.75, 0.25, 0.2621], ["Si", 0.5, 0.5, 0.2621], ["Si", 0.75, 0.75, 0.2621], ["Si", 0.125, 0.375, 0.2184], ["Si", 0.375, 0.125, 0.2184], ["Si", 0.125, 0.875, 0.2184], ["Si", 0.375, 0.625, 0.2184], ["Si", 0.625, 0.375, 0.2184], ["Si", 0.875, 0.125, 0.2184], ["Si", 0.625, 0.875, 0.2184], ["Si", 0.875, 0.625, 0.2184], ["Si", 0.0, 0.25, 0.1747], ["Si", 0.25, 0.0, 0.1747], ["Si", 0.0, 0.75, 0.1747], ["Si", 0.25, 0.5, 0.1747], ["Si", 0.5, 0.25, 0.1747], ["Si", 0.75, 0.0, 0.1747], ["Si", 0.5, 0.75, 0.1747], ["Si", 0.75, 0.5, 0.1747], ["Si", 0.125, 0.125, 0.131], ["Si", 0.375, 0.375, 0.131], ["Si", 0.125, 0.625, 0.131], ["Si", 0.375, 0.875, 0.131], ["Si", 0.625, 0.125, 0.131], ["Si", 0.875, 0.375, 0.131], ["Si", 0.625, 0.625, 0.131], ["Si", 0.875, 0.875, 0.131], ["Si", 0.0017, 0.9968, 0.0882], ["Si", 0.25, 0.2527, 0.0836], ["Si", 0.0001, 0.4983, 0.0864], ["Si", 0.2556, 0.748, 0.0875], ["Si", 0.4981, 0.0013, 0.0839], ["Si", 0.7534, 0.2484, 0.0879], ["Si", 0.5016, 0.494, 0.0877], ["Si", 0.7487, 0.7575, 0.0871], ["Si", 0.1154, 0.3723, 0.0378], ["Si", 0.3792, 0.1317, 0.0369], ["Si", 0.1353, 0.8806, 0.0453], ["Si", 0.3749, 0.6146, 0.044], ["Si", 0.6342, 0.3759, 0.0441], ["Si", 0.875, 0.1185, 0.0447], ["Si", 0.6256, 0.8754, 0.0385], ["Si", 0.8828, 0.6384, 0.0461], ["Si", 0.0039, 0.218, 0.9959], ["Si", 0.2252, 0.0238, 0.9967], ["Si", 0.0298, 0.7421, 0.0017], ["Si", 0.2262, 0.521, 0.9972], ["Si", 0.5394, 0.2366, 0.9966], ["Si", 0.7419, 0.0207, 0.9957], ["Si", 0.5212, 0.7149, 0.0011], ["Si", 0.7426, 0.5289, 0.0054], ["Sc", 0.6345, 0.938, 0.7303], ["O", 0.2681, 0.5271, 0.6536], ["Sc", 0.7979, 0.3859, 0.8174], ["O", 0.1289, 0.9213, 0.8751], ["Sc", 0.1359, 0.3985, 0.6609], ["O", 0.868, 0.0358, 0.865], ["O", 0.6077, 0.1657, 0.8785], ["O", 0.4697, 0.9703, 0.4883], ["O", 0.8022, 0.5844, 0.72], ["O", 0.358, 0.8455, 0.5808], ["O", 0.9608, 0.2978, 0.65], ["Sc", 0.1132, 0.4906, 0.7754], ["O", 0.5346, 0.1364, 0.7422], ["Sc", 0.1869, 0.0848, 0.6335], ["O", 0.0253, 0.0352, 0.6763], ["O", 0.1078, 0.6277, 0.4493], ["O", 0.023, 0.0749, 0.5906], ["O", 0.4267, 0.4613, 0.876], ["Sc", 0.4239, 0.0115, 0.5492], ["O", 0.6334, 0.6209, 0.9881], ["O", 0.132, 0.637, 0.9868], ["Sc", 0.042, 0.4526, 0.5286], ["O", 0.6309, 0.4429, 0.7809], ["O", 0.7895, 0.0342, 0.7262], ["Sn", 0.6556, 0.6214, 0.7678], ["O", 0.3331, 0.0176, 0.674], ["Sc", 0.5937, 0.3049, 0.721], ["O", 0.2763, 0.4729, 0.9515], ["O", 0.9159, 0.7645, 0.8731], ["O", 0.4732, 0.289, 0.8225], ["O", 0.6465, 0.9712, 0.8026], ["O", 0.4, 0.0473, 0.8145], ["O", 0.5814, 0.2841, 0.6563], ["O", 0.3133, 0.1962, 0.8935], ["O", 0.2146, 0.6709, 0.8883], ["O", 0.1219, 0.9017, 0.5264], ["O", 0.8891, 0.8095, 0.5693], ["O", 0.2065, 0.3375, 0.4341], ["O", 0.62, 0.1225, 0.448], ["Sc", 0.9155, 0.2603, 0.5873], ["O", 0.0277, 0.5599, 0.6481], ["O", 0.9254, 0.4517, 0.5744], ["O", 0.4074, 0.8963, 0.8805], ["O", 0.7383, 0.2124, 0.7988], ["Sn", 0.4677, 0.2864, 0.8918], ["O", 0.2219, 0.2522, 0.6413], ["O", 0.5096, 0.3106, 0.9529], ["O", 0.6429, 0.1314, 0.9819], ["O", 0.2891, 0.1905, 0.4981], ["Sn", 0.3087, 0.7699, 0.7493], ["O", 0.3022, 0.7804, 0.8127], ["O", 0.0546, 0.7808, 0.7137], ["Sc", 0.2862, 0.0346, 0.8697], ["O", 0.8163, 0.7597, 0.4761], ["O", 0.7263, 0.2809, 0.5785], ["O", 0.4692, 0.6296, 0.7587], ["O", 0.9897, 0.1183, 0.7613], ["Sc", 0.3658, 0.0479, 0.7382], ["O", 0.7825, 0.312, 0.7089], ["O", 0.4558, 0.8905, 0.7517], ["Sn", 0.3945, 0.5521, 0.6988], ["O", 0.4505, 0.75, 0.9577], ["Sn", 0.0505, 0.2608, 0.8476], ["Sc", 0.9234, 0.6324, 0.6011], ["Sc", 0.4792, 0.8647, 0.8231], ["Sc", 0.9082, 0.413, 0.9179], ["O", 0.7803, 0.4981, 0.8764], ["O", 0.248, 0.4592, 0.8195], ["O", 0.6297, 0.6137, 0.4522], ["Sc", 0.9575, 0.9138, 0.9075], ["O", 0.0744, 0.6395, 0.5484], ["O", 0.818, 0.6022, 0.8004], ["Sn", 0.2475, 0.491, 0.8878], ["Sn", 0.3157, 0.2877, 0.558], ["O", 0.9522, 0.4622, 0.4743], ["O", 0.9874, 0.8136, 0.9595], ["O", 0.7797, 0.5479, 0.6355], ["O", 0.5598, 0.5619, 0.6717], ["O", 0.1133, 0.1191, 0.9835], ["O", 0.8625, 0.7772, 0.6506], ["O", 0.115, 0.1226, 0.4521], ["Sc", 0.1521, 0.6892, 0.6672], ["Sc", 0.6309, 0.153, 0.6137], ["O", 0.1154, 0.8053, 0.6172], ["O", 0.5939, 0.855, 0.6729], ["Sn", 0.5708, 0.1387, 0.8115], ["Sc", 0.4352, 0.8869, 0.643], ["Sc", 0.8892, 0.458, 0.6856], ["O", 0.7981, 0.0937, 0.6342], ["O", 0.5249, 0.0072, 0.6019], ["Sc", 0.9185, 0.7156, 0.7564], ["O", 0.9777, 0.3839, 0.8044], ["O", 0.4967, 0.2103, 0.5527], ["Sc", 0.4284, 0.4492, 0.7982], ["O", 0.0802, 0.4151, 0.8907], ["O", 0.339, 0.7501, 0.6838], ["Sn", 0.0417, 0.9581, 0.7357], ["O", 0.7176, 0.7785, 0.7418], ["O", 0.8242, 0.4818, 0.9661], ["O", 0.4228, 0.3927, 0.733], ["O", 0.2821, 0.729, 0.496], ["Sc", 0.3139, 0.8025, 0.9242], ["O", 0.7401, 0.2954, 0.4864], ["O", 0.6141, 0.7135, 0.8304], ["O", 0.9447, 0.9988, 0.4863], ["Sc", 0.1051, 0.0899, 0.532], ["Sc", 0.7141, 0.703, 0.6736], ["Sn", 0.2068, 0.7689, 0.557], ["Sc", 0.7815, 0.1429, 0.9054], ["Sc", 0.8411, 0.0471, 0.7968], ["O", 0.2388, 0.5999, 0.7367], ["Sc", 0.9387, 0.9168, 0.619], ["O", 0.0557, 0.654, 0.795], ["O", 0.5659, 0.4758, 0.5682], ["O", 0.0478, 0.2676, 0.5394], ["Sn", 0.7743, 0.6681, 0.8575], ["Sn", 0.8777, 0.1598, 0.6895], ["O", 0.0546, 0.4265, 0.7181], ["Sc", 0.129, 0.7618, 0.8406], ["O", 0.4981, 0.4195, 0.4817], ["O", 0.2661, 0.9583, 0.9524], ["O", 0.8636, 0.2847, 0.8722], ["O", 0.266, 0.0979, 0.5721], ["Sc", 0.9498, 0.8232, 0.512], ["O", 0.8081, 0.9965, 0.9487], ["O", 0.9374, 0.8818, 0.7834], ["O", 0.9261, 0.2458, 0.9518], ["Sc", 0.6301, 0.4461, 0.6244], ["O", 0.2162, 0.943, 0.7522], ["Sn", 0.6103, 0.3442, 0.5286]]}, "definitions": "The barrier for holes is the channel's valence edge less the insulator's, and that for electrons is the insulator's conduction edge less the channel's. By our own rule, the glass's valence edge passes over one filled level for every 20 anions, which in oxides usually puts it 0.2 to 0.7 eV under the highest, and with nitrogen can put it further. Its conduction edge passes over up to as many empty levels that are spread over fewer than ten atoms.", "notes_on_the_results": {"why_null": "Most of this design's stacks have no gap, so charge can cross their interfaces and pin the line-up. The mean barriers are left null, as are those of each stack with no gap."}, "run_times": ["r²SCAN and HSE06 on the channel's crystal in our DFT code (8 atoms): 26 s on 16 vCPUs (Intel Xeon).", "melt, quench and vibrations of the glass with PET-MAD, 6 runs (106 atoms): 1,028 to 3,098 s each on 4 vCPUs (AMD EPYC, Intel Xeon).", "r²SCAN relaxation of the glass in our DFT code, 6 runs (106 atoms): 94 to 472 s each on 16 vCPUs (AMD EPYC, Intel Xeon).", "levels of the glass in our DFT code, once with HSE06 and twice with dielectric-dependent PBE0, 6 runs (106 atoms): 275 to 382 s each on 16 vCPUs (AMD EPYC).", "melt and quench of the insulator on the channel with PET-MAD, 10 runs (218 atoms): 755 to 2,742 s each on 16 vCPUs (AMD EPYC, Intel Xeon).", "r²SCAN relaxation of the stack in our DFT code, 10 runs (218 atoms): 132 to 396 s each on 16 vCPUs (AMD EPYC, Intel Xeon)."]}